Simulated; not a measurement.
{"formula": "BiTeI", "space_group": "P6_3mc", "property": "relaxed structure and formation energy", "method": {"name": "r²SCAN+rVV10", "program": "dft", "known_error": "On layered crystals in our tests, it missed measured formation enthalpies by 0.08 eV per atom and volumes by 1.9% on average. Its competing phases and elements may have used any of our builds. Put on one zero, their energies agreed within 0.13 meV per atom in nine of ten, but about one magnetic run in fifty ended in another state."}, "notes": ["A learned potential took the relaxation's first steps, and DFT finished it. No distortion of lower symmetry was looked for, except any that an order of spins or orbitals brings, so the crystal may be unstable against one.", "The values with spin–orbit coupling rest on a further run, with no atom moved. All the others leave it out. In our tests on four compounds of Pb, formation energies lay 0.12 eV per atom below measured enthalpies on average without the coupling, and 0.03 below with it.", "The hull is built from a list of measured and predicted phases of these elements, in the same method. Most of those were relaxed by a learned potential and then loosely by DFT, which in a few left the potential's cell as it was.", "Without spin–orbit coupling, which lowers free atoms of Tl, Pb, Bi and Po, the cohesive energy is too high.", "The formation energy is relative to rhombohedral Bi, trigonal Te and solid I₂.", "Its two gaps alone don't show whether spin–orbit coupling has inverted the bands.", "Without spin–orbit coupling, the gap in r²SCAN+rVV10 of a compound of Pb, Bi or Po can be far wider than the real one, as it is in PbTe and Bi₂Te₃.", "With spin–orbit coupling a gap in r²SCAN+rVV10 is usually too narrow, unless the bands are inverted, so it needn't be nearer the real one than the gap without."], "values": {"formation_energy_eV_per_atom": -0.41, "energy_above_hull_meV_per_atom": 0, "cohesive_energy_eV_per_atom": 2.58, "band_gap_eV": 1.48, "gap_is_direct": false, "least_direct_gap_eV": 1.52, "density_g_per_cm3": 6.67, "volume_Å3_per_atom": 38.48, "magnetic_order": "none", "formation_energy_with_spin_orbit_eV_per_atom": -0.334, "band_gap_with_spin_orbit_eV": 0.35, "least_direct_gap_with_spin_orbit_eV": 0.36, "dimensions_of_bonding": 2, "is_polar": true, "nearest_neighbours_Å": {"Bi–Te": 3.04, "Bi–I": 3.28}, "neighbours": {"Bi": "3 Te at 3.04 Å and 3 I at 3.28 Å [BiTe₃I₃ octahedron, angles 83 to 92°]", "Te": "3 Bi at 3.04 Å", "I": "3 Bi at 3.28 Å"}, "lowest_mixture_of_other_formulas": [{"formula": "Bi3TeI7", "space_group": "P3m1", "share_of_atoms": 0.524, "formation_energy_eV_per_atom": -0.481, "structure_is_from": "Alexandria"}, {"formula": "Bi2Te3", "space_group": "R-3m", "share_of_atoms": 0.476, "formation_energy_eV_per_atom": -0.268, "structure_is_from": "the Materials Project"}], "energy_above_that_mixture_meV_per_atom": -31}, "measured": ["Measured on BiTeI (P-3m1): band gap 0.38 eV.", "Measured on BiTeI (trigonal layered ambient-pressure phase, P3m1): band gap 0.38 eV.", "Measured on BiTeI (P3m1): band gap 0.38 eV.", "Measured on BiTeI (P3m1): density 6.91 g/cm³.", "Measured on BiTeI (P3m1): density 6.91 g/cm³ (experimental density).", "Measured on BiTeI (P3m1): formation enthalpy -82.58 kJ/mol (298 K, EMF data of Aliev and Babanly 2008).", "Measured on BiTeI (P3m1): optical gap 0.46 eV (E parallel to c, possibly direct transition)."], "structure": {"cell": {"a": 4.354, "c": 14.067}, "sites": [["Bi", "2b", "1/3", "2/3", 0], ["Te", "2b", "1/3", "2/3", 0.3788], ["I", "2a", 0, 0, 0.1494]], "relaxed_in": "r²SCAN+rVV10", "before_relaxation": {"source": "a guess, made by putting other elements into another crystal's structure, and relaxing or resizing it with learned potentials", "space_group": "P6_3mc", "cell": {"a": 4.347, "c": 15.152}, "sites": [["Bi", "2b", "1/3", "2/3", 0], ["Te", "2b", "1/3", "2/3", 0.386], ["I", "2a", 0, 0, 0.1405]]}}, "notes_on_the_results": {"notes": ["Through its 3 Te and 3 I, Bi shares edges with 6 Bi.", "The strongest bonds, judged by their lengths, form layers, and the shortest contact between those is Te–I at 4.09 Å.", "Another structure of this formula, one from the Materials Project in space group P3m1, lies 1 meV per atom below the crystal, which counts as a tie, and has nearly the same volume.", "No moments survive from a start with parallel spins.", "The band gap is indirect, from a point near k = (0.05, 0.02, 0) to Γ. At their nearest, the two edges' k-points lie 0.10 Å⁻¹ apart. The least direct gap lies at Γ. Here k is in the reciprocal axes of the conventional cell."]}, "run_times": {"relaxation_and_ground_state": ["The learned potential PET-MAD, first guess at the structure, which DFT may not use (6 atoms): 12 s on 4 vCPUs (AMD EPYC).", "r²SCAN+rVV10 single point, 2 runs (6 atoms): 10 s (50 k-points) and 19 s (54 k-points, spin-polarised) on 4 vCPUs (Intel Xeon).", "r²SCAN+rVV10 relaxation (6 atoms, 54 k-points, 7 steps): 28 s on 4 vCPUs (Intel Xeon).", "r²SCAN+rVV10 relaxation (6 atoms, 243 k-points, 4 steps): 9 s on 16 vCPUs (Intel Xeon).", "r²SCAN+rVV10 single point with band energies, 4 runs (6 atoms, 54 k-points): from 11 s (bands at 4 k-points) to 22 s (bands at 46 k-points) on 4 vCPUs (Intel Xeon), summing to 61 s.", "r²SCAN+rVV10+SOC single point with band energies (6 atoms, 50 k-points, bands at 9 k-points): 29 s on 4 vCPUs (Intel Xeon).", "r²SCAN+rVV10+SOC single point with band energies (6 atoms, 50 k-points, with a search for the band edges over many further k-points): 12 s on 16 vCPUs (Intel Xeon).", "Together these used 16 vCPU-minutes."]}}